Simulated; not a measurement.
{"series": "Responses to fields and strains: Al0.75Sc0.25N with n Y on cation sites, in a cell of 48 formula units, as a film at -3% strain", "what_changes": "the number n", "about": "These values are gathered from the members' own records, and the series may have further members that aren't given here. A pair of members is compared in the methods that have both. The methods disagree on it if two put it in opposite orders, each by more than any stated margin, and it's otherwise too close to tell if one is within that margin. Signs are counted likewise. A percentage is null where the mean size is within the margin. Agreement between methods doesn't show that they're right.", "quantities": [{"quantity": "the wurtzite phase's static permittivity along c", "methods_and_checks": ["DFT, for one domain at 0 K, from structures that the learned potential PET-MAD proposed. Each functional has its own relaxations. Against measurements, the static permittivity of stress-free cells in r²SCAN+rVV10 had errors of −35 to +15% (9 values) in AlN and its alloys."], "members": [{"member": "n = 0 (Al36Sc12N48)", "r²SCAN+rVV10": 10.58, "r²SCAN": 10.62, "PBEsol": 11.24, "LDA": 11.02}, {"member": "n = 4 (Al32Sc12Y4N48)", "r²SCAN+rVV10": 11.73, "r²SCAN": 11.75, "PBEsol": 12.45, "LDA": 12.26}, {"member": "n = 8 (Al28Sc12Y8N48)", "r²SCAN+rVV10": 12.67, "r²SCAN": 12.69, "PBEsol": 13.45, "LDA": 13.26}], "agreement": {"margin": 0.05, "all methods": {"on_each_member's_sign": {"agree": 3, "disagree": 0}, "on_each_pair's_order": {"agree": 3, "disagree": 0}}, "r²SCAN against r²SCAN+rVV10": {"on_each_member's_sign": {"agree": 3, "disagree": 0}, "on_each_pair's_order": {"agree": 3, "disagree": 0}, "mean_difference": 0.0267, "mean_absolute_difference_as_percent_of_the_mean_size": 0.2, "mean_absolute_difference_in_changes_between_members_as_percent_of_their_mean_size": 1.0}, "PBEsol against r²SCAN+rVV10": {"on_each_member's_sign": {"agree": 3, "disagree": 0}, "on_each_pair's_order": {"agree": 3, "disagree": 0}, "mean_difference": 0.72, "mean_absolute_difference_as_percent_of_the_mean_size": 6.2, "mean_absolute_difference_in_changes_between_members_as_percent_of_their_mean_size": 5.7}, "LDA against r²SCAN+rVV10": {"on_each_member's_sign": {"agree": 3, "disagree": 0}, "on_each_pair's_order": {"agree": 3, "disagree": 0}, "mean_difference": 0.52, "mean_absolute_difference_as_percent_of_the_mean_size": 4.5, "mean_absolute_difference_in_changes_between_members_as_percent_of_their_mean_size": 7.2}}}, {"quantity": "the wurtzite phase's e33, in C/m²", "methods_and_checks": ["DFT, for one domain at 0 K, from structures that the learned potential PET-MAD proposed. Each functional has its own relaxations. Against measurements, the constants e of stress-free cells in r²SCAN+rVV10 had errors of −13 to +24% (14 values) in AlN and its alloys."], "members": [{"member": "n = 0 (Al36Sc12N48)", "r²SCAN+rVV10": 1.38, "r²SCAN": 1.32, "PBEsol": 1.43, "LDA": 1.53}, {"member": "n = 4 (Al32Sc12Y4N48)", "r²SCAN+rVV10": 1.62, "r²SCAN": 1.54, "PBEsol": 1.69, "LDA": 1.8}, {"member": "n = 8 (Al28Sc12Y8N48)", "r²SCAN+rVV10": 1.73, "r²SCAN": 1.64, "PBEsol": 1.82, "LDA": 1.95}], "agreement": {"margin": 0.015, "all methods": {"on_each_member's_sign": {"agree": 3, "disagree": 0}, "on_each_pair's_order": {"agree": 3, "disagree": 0}}, "r²SCAN against r²SCAN+rVV10": {"on_each_member's_sign": {"agree": 3, "disagree": 0}, "on_each_pair's_order": {"agree": 3, "disagree": 0}, "mean_difference": -0.0767, "mean_absolute_difference_as_percent_of_the_mean_size": 4.9, "mean_absolute_difference_in_changes_between_members_as_percent_of_their_mean_size": 8.6}, "PBEsol against r²SCAN+rVV10": {"on_each_member's_sign": {"agree": 3, "disagree": 0}, "on_each_pair's_order": {"agree": 3, "disagree": 0}, "mean_difference": 0.07, "mean_absolute_difference_as_percent_of_the_mean_size": 4.4, "mean_absolute_difference_in_changes_between_members_as_percent_of_their_mean_size": 11.4}, "LDA against r²SCAN+rVV10": {"on_each_member's_sign": {"agree": 3, "disagree": 0}, "on_each_pair's_order": {"agree": 3, "disagree": 0}, "mean_difference": 0.183, "mean_absolute_difference_as_percent_of_the_mean_size": 11.6, "mean_absolute_difference_in_changes_between_members_as_percent_of_their_mean_size": 20.0}}}, {"quantity": "the wurtzite phase's d33 with its plane clamped, in pm/V", "methods_and_checks": ["DFT, for one domain at 0 K, from structures that the learned potential PET-MAD proposed. Each functional has its own relaxations. Against measurements, the constants d of stress-free cells in r²SCAN+rVV10 had errors of −22 to +28% (9 values) in AlN and its alloys."], "members": [{"member": "n = 0 (Al36Sc12N48)", "r²SCAN+rVV10": 4.19, "r²SCAN": 4.01, "PBEsol": 4.68, "LDA": 4.83}, {"member": "n = 4 (Al32Sc12Y4N48)", "r²SCAN+rVV10": 5.73, "r²SCAN": 5.45, "PBEsol": 6.49, "LDA": 6.73}, {"member": "n = 8 (Al28Sc12Y8N48)", "r²SCAN+rVV10": 7.04, "r²SCAN": 6.63, "PBEsol": 8.07, "LDA": 8.4}], "agreement": {"margin": 0.05, "all methods": {"on_each_member's_sign": {"agree": 3, "disagree": 0}, "on_each_pair's_order": {"agree": 3, "disagree": 0}}, "r²SCAN against r²SCAN+rVV10": {"on_each_member's_sign": {"agree": 3, "disagree": 0}, "on_each_pair's_order": {"agree": 3, "disagree": 0}, "mean_difference": -0.29, "mean_absolute_difference_as_percent_of_the_mean_size": 5.1, "mean_absolute_difference_in_changes_between_members_as_percent_of_their_mean_size": 8.1}, "PBEsol against r²SCAN+rVV10": {"on_each_member's_sign": {"agree": 3, "disagree": 0}, "on_each_pair's_order": {"agree": 3, "disagree": 0}, "mean_difference": 0.76, "mean_absolute_difference_as_percent_of_the_mean_size": 13.4, "mean_absolute_difference_in_changes_between_members_as_percent_of_their_mean_size": 18.9}, "LDA against r²SCAN+rVV10": {"on_each_member's_sign": {"agree": 3, "disagree": 0}, "on_each_pair's_order": {"agree": 3, "disagree": 0}, "mean_difference": 1.0, "mean_absolute_difference_as_percent_of_the_mean_size": 17.7, "mean_absolute_difference_in_changes_between_members_as_percent_of_their_mean_size": 25.3}}}, {"quantity": "the wurtzite phase's thickness coupling kt², in %", "methods_and_checks": ["DFT, for one domain at 0 K, from structures that the learned potential PET-MAD proposed. Each functional has its own relaxations. Against measurements, the coupling of stress-free cells in r²SCAN+rVV10 had errors of −4 to +94% (7 values) in AlN and its alloys."], "members": [{"member": "n = 0 (Al36Sc12N48)", "r²SCAN+rVV10": 5.8, "r²SCAN": 5.3, "PBEsol": 6.3, "LDA": 7.0}, {"member": "n = 4 (Al32Sc12Y4N48)", "r²SCAN+rVV10": 8.2, "r²SCAN": 7.5, "PBEsol": 9.0, "LDA": 10.1}, {"member": "n = 8 (Al28Sc12Y8N48)", "r²SCAN+rVV10": 9.8, "r²SCAN": 8.8, "PBEsol": 11.0, "LDA": 12.3}], "agreement": {"margin": 0.15, "all methods": {"on_each_member's_sign": {"agree": 3, "disagree": 0}, "on_each_pair's_order": {"agree": 3, "disagree": 0}}, "r²SCAN against r²SCAN+rVV10": {"on_each_member's_sign": {"agree": 3, "disagree": 0}, "on_each_pair's_order": {"agree": 3, "disagree": 0}, "mean_difference": -0.733, "mean_absolute_difference_as_percent_of_the_mean_size": 9.2, "mean_absolute_difference_in_changes_between_members_as_percent_of_their_mean_size": 12.5}, "PBEsol against r²SCAN+rVV10": {"on_each_member's_sign": {"agree": 3, "disagree": 0}, "on_each_pair's_order": {"agree": 3, "disagree": 0}, "mean_difference": 0.833, "mean_absolute_difference_as_percent_of_the_mean_size": 10.5, "mean_absolute_difference_in_changes_between_members_as_percent_of_their_mean_size": 17.5}, "LDA against r²SCAN+rVV10": {"on_each_member's_sign": {"agree": 3, "disagree": 0}, "on_each_pair's_order": {"agree": 3, "disagree": 0}, "mean_difference": 1.87, "mean_absolute_difference_as_percent_of_the_mean_size": 23.5, "mean_absolute_difference_in_changes_between_members_as_percent_of_their_mean_size": 32.5}}}, {"quantity": "the wurtzite phase's C33, in GPa", "methods_and_checks": ["DFT, for one domain at 0 K, from structures that the learned potential PET-MAD proposed. Each functional has its own relaxations. Against measurements, the stiffness of stress-free cells in r²SCAN+rVV10 had errors of −16 to +14% (19 values) in AlN and its alloys."], "members": [{"member": "n = 0 (Al36Sc12N48)", "r²SCAN+rVV10": 330.0, "r²SCAN": 331.0, "PBEsol": 306.0, "LDA": 317.0}, {"member": "n = 4 (Al32Sc12Y4N48)", "r²SCAN+rVV10": 282.0, "r²SCAN": 283.0, "PBEsol": 260.0, "LDA": 268.0}, {"member": "n = 8 (Al28Sc12Y8N48)", "r²SCAN+rVV10": 246.0, "r²SCAN": 248.0, "PBEsol": 226.0, "LDA": 232.0}], "agreement": {"margin": 1.5, "all methods": {"on_each_member's_sign": {"agree": 3, "disagree": 0}, "on_each_pair's_order": {"agree": 3, "disagree": 0}}, "r²SCAN against r²SCAN+rVV10": {"on_each_member's_sign": {"agree": 3, "disagree": 0}, "on_each_pair's_order": {"agree": 3, "disagree": 0}, "mean_difference": 1.33, "mean_absolute_difference_as_percent_of_the_mean_size": 0.5, "mean_absolute_difference_in_changes_between_members_as_percent_of_their_mean_size": 1.2}, "PBEsol against r²SCAN+rVV10": {"on_each_member's_sign": {"agree": 3, "disagree": 0}, "on_each_pair's_order": {"agree": 3, "disagree": 0}, "mean_difference": -22.0, "mean_absolute_difference_as_percent_of_the_mean_size": 7.7, "mean_absolute_difference_in_changes_between_members_as_percent_of_their_mean_size": 4.8}, "LDA against r²SCAN+rVV10": {"on_each_member's_sign": {"agree": 3, "disagree": 0}, "on_each_pair's_order": {"agree": 3, "disagree": 0}, "mean_difference": -13.7, "mean_absolute_difference_as_percent_of_the_mean_size": 4.8, "mean_absolute_difference_in_changes_between_members_as_percent_of_their_mean_size": 1.2}}}]}